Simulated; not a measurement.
{"formula": "Sr3In2Sn2", "space_group": "Immm", "property": "band gap", "method": {"name": "HSE06, without phonons or spin–orbit coupling", "program": "dft", "known_error": "In our tests HSE06 closed several narrow gaps, of up to 0.3 eV, and an optical one of 0.75 eV. A zero can also be false where the real crystal has a lower symmetry."}, "structure": {"cell": {"a": 4.618, "b": 5.011, "c": 20.668}, "sites": [["Sr", "2a", 0, 0, 0], ["Sr", "4j", 0.5, 0, 0.1838], ["In", "4i", 0, 0, 0.4335], ["Sn", "4j", 0.5, 0, 0.3521]], "relaxed_in": "r²SCAN", "starting_structure": "a calculated one from the Alexandria database"}, "values": {"band_gap_eV": 0.0, "band_gap_with_spin_orbit_eV": null}, "ground_state": {"method": "r²SCAN", "program": "dft", "energy_above_hull_meV_per_atom": 30, "band_gap_eV": 0.0, "band_gap_with_spin_orbit_eV": 0.0, "magnetic_order": "none"}, "notes_on_the_results": {"notes": ["HSE06 with spin–orbit coupling wasn't run, since so plain a metal would have no gap with it either."]}, "run_times": {"this_property": ["HSE06 single point with band energies (7 atoms, 64 k-points, bands at 8 k-points): 20 s on 16 vCPUs (AMD EPYC)."]}}